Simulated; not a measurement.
{"formula": "K2FeF5", "space_group": "C2/m", "property": "lattice thermal conductivity", "of": {"temperature_K": 300}, "method": {"name": "the phonons' Boltzmann equation with three-phonon, four-phonon and isotope scattering but none by spins, and wave-like tunnelling between branches, on forces from r²SCAN+U", "program": "The DFT code, phono3py 4.13 and FourPhonon 1.3, with our own scripts for the force constants", "known_error": "In our tests near 300 K, some in PBEsol, crystals that were too anharmonic for this method or had imaginary modes came out at 0.3 to 4 times the measured value."}, "notes": ["The forces are those of the antiferromagnetic state that was calculated, at 0 K. Heat that the spins carry is left out, and so is their scattering of phonons. That scattering would lower the lattice's part, above all where the spins are disordered. In our test at 300 K, MnF₂, MnO and MnTe, and NiO and Fe₂O₃ with a U, came out at 0.7 to 1.4 times their measured conductivities, but Cr₂O₃ at 3.4 times.", "An element's sites are numbered in the order in which the structure lists them.", "Wavevectors q are in the reciprocal axes of the conventional cell.", "The remaining notes are on the crystal's structure and ground state.", "In our tests on five chlorides and bromides, the gap in r²SCAN with a U was up to 1.5 eV too narrow. We have tested no fluoride, whose gap may be several eV too narrow.", "r²SCAN+U can choose the wrong magnetic order, or give one to a crystal that really has none."], "caution": "Some of these results are doubtful; see the notes after them.", "structure": {"cell": {"a": 13.051, "b": 5.716, "c": 7.259, "beta": 118.4}, "sites": [["K", "4i", 0.0276, 0, 0.7542], ["K", "4i", 0.3329, 0, 0.7282], ["Fe", "4i", 0.313, 0, 0.2224], ["F", "4e", 0.25, 0.25, 0], ["F", "4i", 0.1576, 0, 0.1937], ["F", "4i", 0.4438, 0, 0.1708], ["F", "8j", 0.1357, 0.2579, 0.5748]], "relaxed_in": "r²SCAN+U (U = 2.5 eV on Fe)", "starting_structure": "a measured one from the Crystallography Open Database"}, "values": {"conductivity_W_per_m_K": null}, "ground_state": {"method": "r²SCAN+U", "program": "dft", "energy_above_hull_meV_per_atom": 0, "magnetic_order": "antiferromagnetic"}, "notes_on_the_results": {"notes": ["The conductivity isn't settled, since at 300 K the calculated widths of its phonons are on average 8.0% of their frequencies, and we trust this perturbation theory only up to 8%. Without four-phonon scattering, whose calculated rates are unsure once they are so high, the mean width would be 5.1%. The fitted force constants give no imaginary phonon.", "The solution itself came to 0.95 W/(m K), as a mean over directions. That and the figures below may be far off, and count as no values. In our tests, crystals that were too anharmonic mostly came out at 0.4 to 0.9 times their measured conductivities, but CuI at 4 times. The force constants were fitted to the forces in 86 randomly displaced supercells, with Born charges found by perturbation theory with PBEsol+U, on the crystal as relaxed in that, with a U of 3.5 eV on Fe.", "By direction, the solution came to 0.83 W/(m K) along a, 1.18 along b and 0.86 along c, and its principal values are 0.79, 0.87 and 1.18. The lowest lies 17° from the normal to b and c.", "The heat capacity is 2.45 MJ/(m³ K). In displacements as large as classical thermal motion's, the cubic forces are 23% of the harmonic ones. The strongest bonds set that figure, which says little of a loosely held atom. Over all the modes, most of which carry little heat, the phonons' widths are on average 8.0% of their frequencies, and would be 5.1% without four-phonon scattering. Four-phonon collisions make 23% of the scattering of those that carry the heat.", "Half of the heat is carried by phonons below 51 cm⁻¹, and nine tenths below 252, in a spectrum that reaches 566 and whose widest gap runs from 310 to 375. Half is carried by free paths of over 4.9 nm, in modes that hold 0.84% of the heat capacity. Half is carried by phonons that are faster than 2.4 km/s, and half by those that live longer than 1.9 ps. These medians follow whichever modes still carry the heat, so more scattering can raise them.", "By frequency, in steps of 50 cm⁻¹ from zero, the shares of the heat are 49, 28, 7, 4, 2, 4, 0, 0, 1 and 2%, with 3% above 500. By branch, counted from the lowest at each wavevector, the first 6 carry 22, 27, 19, 2, 1 and 2%, and the other 42 together 25%.", "These are the 8 modes with the largest shares of the heat on this mesh of 378 wavevectors, each with its number of equivalent wavevectors, its frequency, speed and lifetime, and their joint share: branch 3 at q = (0, 1/9, 0), ×2, 32 cm⁻¹, 4.8 km/s, 7.2 ps, 4.0%; branch 3 at q = (1/3, 1/9, −1/7), ×4, 52 cm⁻¹, 4.3 km/s, 3.4 ps, 3.4%; branch 1 at q = (0, 1/9, 0), ×2, 16 cm⁻¹, 2.5 km/s, 16 ps, 2.3%; branch 3 at q = (0, 0, 1/7), ×2, 32 cm⁻¹, 4.2 km/s, 4.4 ps, 2.2%; branch 3 at q = (0, 1/9, 1/7), ×4, 44 cm⁻¹, 4.2 km/s, 2.4 ps, 2.0%; branch 2 at q = (1/3, 1/9, −1/7), ×4, 30 cm⁻¹, 2.7 km/s, 5.2 ps, 2.0%; branch 2 at q = (0, 1/9, 1/7), ×4, 27 cm⁻¹, 2.7 km/s, 5.5 ps, 1.9%; branch 2 at q = (0, 0, 1/7), ×2, 19 cm⁻¹, 2.6 km/s, 9.8 ps, 1.8%. The modes nearest Γ also stand for the longer waves that the mesh misses, so their shares, and those of the lowest frequencies, depend on the mesh. The four-phonon rates are sampled at random, so the lifetime and share of a mode that is scattered mostly that way can be far off.", "It would be 26% higher without four-phonon scattering, the same with one isotope of each element, and the same by relaxation times. Tunnelling between modes gives 40% of it, or 0.38 W/(m K), which is left out of the shares of the heat above. Our own correction for the longest sound waves, which phono3py's mesh samples poorly, gives 9% of the conductivity. In grains of 100 nm, whose walls scatter every phonon, it is 0.90 W/(m K), or 95% as much. That includes 0.38 W/(m K) of tunnelling, which was calculated again with the walls' scattering added to the modes' widths. Of the heat in those grains, tunnelling aside, half is carried below 53 cm⁻¹ and nine tenths below 261, and the lowest three branches carry 66%. With tunnelling, the conductivity within such a grain is 0.79 W/(m K) along a, 1.11 along b and 0.82 along c. Tunnelling isn't calculated again for the mean values without four-phonon scattering and with one isotope of each element, but is held at 0.38 W/(m K).", "By the fitted force constants, the lowest optical mode at Γ is 60 cm⁻¹, with 90% of its kinetic energy on F (61% on F1 and 26% on F4); and the lowest mode of the waves that double the cell, at q = (0, 0, 1/2), is 44 cm⁻¹, moving the atoms mostly along b, with 71% of its kinetic energy on F (45% on F1 and 14% on F3) and 21% on Fe. A mode can be low because its atoms are heavy, so these shares needn't show which atom is held most loosely.", "At 300 K its phonons are strongly damped. Heat then also shifts their frequencies, which is left out, and can change the value by a third or more.", "A separate calculation of its harmonic spectrum, by frozen waves, found no imaginary mode at its own wavevectors."]}, "run_times": {"this_property": ["Drawing of randomly displaced supercells: 2 s on 4 vCPUs (Intel Xeon).", "r²SCAN+U single point, 90 runs (spin-polarised): from 11 s (48 atoms, 6 k-points) to 35 s (80 atoms, 9 k-points) on 16 vCPUs (AMD EPYC), summing to 29 min.", "PBEsol+U single point (16 atoms, 48 k-points, spin-polarised): 20 s on 4 vCPUs (AMD EPYC).", "PBEsol+U single point (16 atoms, 180 k-points, spin-polarised): 16 s on 16 vCPUs (AMD EPYC).", "PBEsol+U relaxation (16 atoms, 48 k-points, spin-polarised, 5 steps): 16 s on 16 vCPUs (AMD EPYC).", "PBEsol+U single point with band energies, 2 runs (16 atoms, 180 k-points, spin-polarised): 34 s (bands at 79 k-points) and 36 s (bands at 92 k-points) on 16 vCPUs (AMD EPYC).", "PBEsol+U DFPT permittivity and Born charges with their ground state (16 atoms, 48 k-points, further k-points of its own for the field's response, spin-polarised): 30 s on 16 vCPUs (AMD EPYC).", "phono3py and FourPhonon, phonon Boltzmann transport with three-phonon scattering and randomly sampled four-phonon processes, after a fit of force constants to given forces (16 atoms, 378 three-phonon q-points): 3.8 min on 16 vCPUs (AMD EPYC).", "Together these used 9.4 vCPU-hours."]}}